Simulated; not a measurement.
{"formula": "Rb2LaGdO4", "space_group": "P-3m1", "property": "magnetocrystalline anisotropy and orbital moments", "method": {"name": "r²SCAN with spin–orbit coupling, in the projected form, by second variation, and then self-consistently", "program": "dft", "known_error": "On insulators of Gd and Eu in our tests, the results that passed our checks missed the measured anisotropy by up to 0.4 meV for each such atom. r²SCAN has no unique form for spins that can tilt. On 60 random magnets with small cells, in the DFT code but with older PAW data and coarser k-meshes, the spin–orbit part in its multicollinear form, which we trust less, differed from the projected form's by a median of 21%, and had the other sign for 6."}, "notes": ["These values belong to the calculated collinear order, which may well not be the real one, and another order would have others.", "A half-filled f shell has next to no orbital moment, so its own anisotropy is small. In our tests on gadolinium and on compounds of it and of europium, the results that passed our checks missed the measured anisotropy by up to 0.4 meV for each such atom in insulators, in r²SCAN, and by up to 1.8 in metals, in PBEsol.", "The anisotropy is for 0 K, and includes the dipolar energy. We haven't tested the orbital moments against measurements.", "The remaining notes are on the crystal's structure and ground state.", "The gap in r²SCAN is typically 20 to 30% too narrow, by our tests.", "r²SCAN can choose the wrong magnetic order, or give one to a crystal that really has none."], "structure": {"cell": {"a": 3.635, "c": 13.086}, "sites": [["Rb", "2d", "1/3", "2/3", 0.2542], ["La", "1a", 0, 0, 0], ["Gd", "1b", 0, 0, 0.5], ["O", "2d", "1/3", "2/3", 0.5862], ["O", "2d", "1/3", "2/3", 0.9052]], "relaxed_in": "r²SCAN", "starting_structure": "a calculated one from the Open Quantum Materials Database"}, "values": {"anisotropy_constant_MJ_per_m3": 0.036, "anisotropy_energy_meV_per_magnetic_atom": 0.034, "easy_axis": "a", "hard_axis": "[0.50 1 0.01]", "direction_is_clear_of_the_known_error": false, "orbital_moments_μB": {"spins along a": {"Gd": 0.016}, "spins along [−0.09 −0.17 1]": {"Gd": 0.019}}}, "ground_state": {"method": "r²SCAN", "program": "dft", "energy_above_hull_meV_per_atom": 18, "magnetic_order": "antiferromagnetic"}, "notes_on_the_results": {"notes": ["In the calculated order, spins are opposed in 2/3 of the Gd–Gd pairs at 3.63 Å. The real crystal's pattern can be another.", "Spin–orbit coupling is added to the collinear state by second variation, and then self-consistently. In r²SCAN the spin moments within atomic spheres are Gd ±6.88 μB. Without spin–orbit coupling, and on a rough k-mesh, the gap is about 4.0 eV. With the coupling, the narrowest in the self-consistent runs is 3.94 eV.", "The easiest direction comes out as a. Spins along [−0.09 −0.17 1] cost 0.0341 meV per magnetic atom more, and along [0.50 1 0.01], the hardest, 0.2935. The barrier between the first two is K = 0.0365 MJ/m³. K is less than semilocal functionals can miss by for half-filled f shells, so which direction is easier isn't settled. The order has less symmetry than the crystal, and this is for the domain whose spins are reversed by the shortest step along [110] and kept by that along a.", "In meV per magnetic atom, the energy along [−0.09 −0.17 1] less that along a is made of −0.040 from spin–orbit coupling in second variation, +0.011 from making it self-consistent and +0.064 from the dipolar fields between the atoms (without a sample's shape). Half the change in each element's spin–orbit energy is Rb +0.000, La +0.000, Gd +0.009, O −0.009. That splits what two elements cause together equally between them, and would add up to the first part if second order were exact. Here the shares add up to +0.000, which is far from it, so they are at best a rough guide to which element causes the anisotropy.", "Orbital moments are means over a site's atoms, projected on orthogonalised (Löwdin) atomic orbitals, in second variation, and positive where parallel to the atom's spin.", "The dipolar part is summed over the spin density of the run without spin–orbit coupling. It leaves out each atom's field on itself, taking an atom to be all the points that lie nearest to it. With touching spheres as the atoms, it would be +0.061 meV per magnetic atom, in place of +0.064.", "In its projected form, r²SCAN sees the spin density only along the direction that is being tested, so a tilt of the spins away from that direction has no exchange field.", "The finest k-mesh has 240 points, with a smearing of 0.05 eV. The directions are compared by their free energies at that smearing. The PAW data and the cutoff, of 594 eV, are the defaults of the DFT code."]}, "run_times": {"this_property": ["r²SCAN single point (16 atoms, 30 k-points, spin-polarised): 5 s on 16 vCPUs (Intel Xeon).", "NumPy and SciPy, dipolar sum over the spin density: 3 s on 16 vCPUs (Intel Xeon).", "r²SCAN single point with force-theorem magnetic anisotropy, continued from the converged state, 2 runs (16 atoms, 30 k-points, spin-polarised): 16 s and 51 s (240-point k-mesh for the non-self-consistent bands) on 16 vCPUs (Intel Xeon).", "r²SCAN+SOC single point, 4 runs (16 atoms, 240 k-points, non-collinear): 98 s to 1.8 min each on 16 vCPUs (Intel Xeon), summing to 6.9 min.", "Together these used 2.2 vCPU-hours."]}}